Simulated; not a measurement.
{"formula": "BaNiReO6", "space_group": "C2", "property": "band gap", "method": {"name": "HSE06, without phonons or spin–orbit coupling, but for the values that name the coupling", "program": "dft", "known_error": "In our tests on 44 magnetic insulators of 3d metals, HSE06 missed the measured gap, mostly an edge of absorption, by 0.7 eV on average, and was usually too wide."}, "notes": ["The least direct gap is taken within one spin.", "HSE06's band edges were sought on its k-mesh, at points where the ground state's bands lie at or near their edges, and where its own levels pointed to a narrower gap. So a place that symmetry doesn't fix is usually taken from those bands, and is only rough.", "Excitations within a partly filled d shell can absorb light far below this gap.", "That is with the moments along c, and is only an estimate, since a magnet's band edges may be other states in the two methods.", "Coordinates of k are in the reciprocal axes of the conventional cell.", "The remaining notes are on the crystal's structure and ground state.", "r²SCAN+U can choose the wrong magnetic order, or give one to a crystal that really has none."], "caution": "The crystal's structure or ground state is in some doubt; see the notes after the results.", "structure": {"cell": {"a": 5.242, "b": 8.769, "c": 5.666, "beta": 92.13}, "sites": [["Ba", "2a", 0, 0, 0], ["Ni", "2b", 0, 0.6793, 0.5], ["Re", "2b", 0, 0.3428, 0.5], ["O", "4c", 0.1089, 0.517, 0.6848], ["O", "4c", 0.1765, 0.2227, 0.71], ["O", "4c", 0.2014, 0.824, 0.6741]], "relaxed_in": "r²SCAN+U (U = 2.4 eV on Ni)", "starting_structure": "a calculated one from the Alexandria database"}, "values": {"band_gap_eV": 2.55, "gap_type": "indirect", "valence_top_at": "near k = (0.17, 0, 0.08)", "conduction_bottom_at": "zone-boundary point k = (0, 1, 0.5)", "least_direct_gap_eV": 2.74, "least_direct_gap_at": "zone-boundary point k = (0, 1, 0.5)", "band_gap_with_spin_orbit_eV": 2.55, "sizes_of_the_largest_moments_within_atomic_spheres_μB": {"Ni": 0.91}}, "ground_state": {"method": "r²SCAN+U", "program": "dft", "energy_above_hull_meV_per_atom": 95, "band_gap_eV": 1.2, "band_gap_with_spin_orbit_eV": 1.19, "magnetic_order": "ferromagnetic", "kind_of_order_is_decided_in_this_method": false}, "notes_on_the_results": {"notes": ["Both edges belong to the majority spin.", "Spin–orbit coupling doesn't change the gap in r²SCAN+U on this structure, and so is taken not to change HSE06's.", "The remaining notes are on the crystal's structure and ground state.", "The magnetic order is undecided, since the lowest states are too close to rank with confidence.", "The gap depends on the order: in r²SCAN+U and on the same k-points, another state, with opposed spins and no net moment, has a gap that is 0.14 eV wider."]}, "run_times": {"this_property": ["HSE06 single point with band energies (9 atoms, 63 k-points, bands at 8 k-points, spin-polarised): 48 s on 16 vCPUs (Intel Xeon)."]}}